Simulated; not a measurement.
{"formula": "Sr2SnSe4", "space_group": "P2_1/c", "property": "Mössbauer parameters", "of": {"nucleus": "119Sn"}, "method": {"name": "r²SCAN+rVV10", "program": "dft", "known_error": "In our tests its isomer shifts missed 27 measured ones by 0.12 mm/s on average, and its splittings were typically a quarter off, and too large for tin(II)."}, "notes": ["The parameters are for atoms at rest. Velocities are for the γ ray of 23.87 keV. The splitting has the sign of eQVzz, for the excited level's tabulated quadrupole moment Q of −132 mb (Stone, IAEA, INDC(NDS)-0833, 2021).", "The isomer shift is against CaSnO₃ or SnO₂, from the density at the nucleus by a straight line that is fitted to the measured shifts of 27 sites. How well it ranks similar crystals hasn't been tested.", "Spin–orbit coupling is left out, which can move the gradients at and beside Sn. In our tests it moved some heavy elements' by next to nothing, and Bi's in Bi₂Se₃ by over half.", "Where the asymmetry is near 1, the signs and Vzz's axis say little.", "The remaining notes are on the crystal's structure and ground state.", "The gap in r²SCAN+rVV10 is typically 20 to 30% too narrow, by our tests."], "structure": {"cell": {"a": 8.065, "b": 9.299, "c": 11.871, "beta": 112.27}, "sites": [["Sr", "4e", 0.045, 0.1614, 0.3484], ["Sr", "4e", 0.4204, 0.1342, 0.1696], ["Sn", "4e", 0.2915, 0.6821, 0.9849], ["Se", "4e", 0.0397, 0.6432, 0.4412], ["Se", "4e", 0.2497, 0.6103, 0.7709], ["Se", "4e", 0.2568, 0.0212, 0.6156], ["Se", "4e", 0.4161, 0.1824, 0.9042]], "relaxed_in": "r²SCAN+rVV10", "starting_structure": "a guess, made by putting other elements into another crystal's structure, and relaxing or resizing it with learned potentials"}, "values": {"sites": {"Sn": {"isomer_shift_mm_per_s": 1.54, "quadrupole_splitting_mm_per_s": -0.33, "Vzz_1e21_V_per_m2": 3.47, "asymmetry": 0.97, "Vzz_axis": "at 84° to its shortest bond (to Se)"}}}, "ground_state": {"method": "r²SCAN+rVV10", "program": "dft", "energy_above_hull_meV_per_atom": 37, "magnetic_order": "none"}, "notes_on_the_results": {"notes": ["By Löwdin's projections, Sn's valence shell holds 1.20 s and 2.12 p electrons, of which the p orbital along the axis of Vzz holds 0.70 electrons, and the two across it 0.71 each on average. These counts move charge from anions to cations, so they compare only between sites with like neighbours, and to about 0.03 electron. In our tests an imbalance of under 0.2 electron followed the gradient poorly. In a few test crystals an s electron was worth about +3.6 mm/s of shift, and a p electron −0.4.", "The remaining notes are on the crystal's structure and ground state.", "Another structure of this formula, one built by analogy with a form of Sr₂GeSe₄, in space group Ama2, lies 24 meV per atom below the crystal."]}, "run_times": {"this_property": ["r²SCAN+rVV10 single point with electric field gradients (28 atoms, 48 k-points): 18 s on 16 vCPUs (AMD EPYC).", "r²SCAN+rVV10 single point (28 atoms, 48 k-points): 49 s on 16 vCPUs (AMD EPYC).", "Together these used 18 vCPU-minutes."]}}